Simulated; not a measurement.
{"formula": "HoAuAl", "space_group": "Pnma", "property": "relaxed structure and formation energy", "method": {"name": "r²SCAN", "program": "our DFT code", "known_error": "On compounds of trivalent lanthanides with 4f in the core in our tests, it missed measured volumes by 1.5% and five formation enthalpies by 0.1 eV per atom on average. Its competing phases and elements may have used one too. Put on one zero, their energies agreed within 0.13 meV per atom in nine of ten, but about one magnetic run in fifty ended in another state."}, "notes": ["A learned potential took the relaxation's first steps, and DFT finished it. No distortion of lower symmetry was looked for, except any that an order of spins or orbitals brings, so the crystal may be unstable against one.", "The values with spin–orbit coupling rest on a further run, with no atom moved. All the others leave it out. The coupling's change in the states at the Fermi level is from a coarse mesh of k-points, which in our tests left it up to 0.06 per eV per atom off.", "The hull is built from a list of measured and predicted phases of these elements, in the same method. Most of those were relaxed by a learned potential and then loosely by DFT, which in a few left the potential's cell as it was.", "The states at the Fermi level are averaged over about 0.1 eV.", "The formation energy is relative to hcp Ho (taken without spin, though weak 5d moments would lower it by about 20 meV per atom), fcc Au and fcc Al.", "Ho is calculated as trivalent, with its 4f electrons held in the core, so their moment and levels are left out. Its PAW file is pslibrary's, regenerated with an added f projector that was set by agreement with VASP.", "Holding 4f in the core leaves false steps in formation energy from one lanthanide to the next. The energy above the hull mostly cancels these steps. A frozen 4f shell overstates the lanthanides' contraction. In our r²SCAN tests against measured cells, insulators' volumes were typically 2% too large with Pr or Nd and 1 to 2% too small with Dy to Tm, against 0.5% too large with Y, La or Lu.", "Its values with spin–orbit coupling are our DFT code's without it, plus the changes that VASP finds in r²SCAN, since our DFT code can't add it with our PAW files that hold 4f electrons in the core."], "values": {"formation_energy_eV_per_atom": -0.89, "energy_above_hull_meV_per_atom": 0, "band_gap_eV": 0.0, "states_at_fermi_level_per_eV_per_atom": 0.49, "unenhanced_sommerfeld_coefficient_mJ_per_K2_per_mol_of_atoms": 1.15, "density_g_per_cm3": 10.57, "volume_Å3_per_atom": 20.36, "magnetic_order_without_4f_moments": "none", "formation_energy_with_spin_orbit_eV_per_atom": -0.895, "band_gap_with_spin_orbit_eV": 0.0, "states_at_fermi_level_with_spin_orbit_per_eV_per_atom": 0.5, "dimensions_of_bonding": 3, "is_polar": false, "nearest_neighbours_Å": {"Au–Al": 2.6, "Ho–Au": 3.01}, "neighbours": {"Ho": "6 Au at 3.01 to 3.46 Å, 6 Al at 3.09 to 3.31 Å and 2 Ho at 3.66 Å", "Au": "4 Al (2 at 2.60, 1 at 2.65 and 1 at 2.77 Å) and 6 Ho at 3.01 to 3.46 Å", "Al": "4 Au (2 at 2.60, 1 at 2.65 and 1 at 2.77 Å) and 6 Ho at 3.09 to 3.31 Å"}, "shortest_distances_of_other_pairs_Å": {"Al–Al": 3.53}, "lowest_mixture_of_other_formulas": [{"formula": "Ho3Au4Al4", "space_group": "Immm", "share_of_atoms": 0.611, "formation_energy_eV_per_atom": -0.846, "structure_is_from": "Alexandria"}, {"formula": "HoAu", "space_group": "Cmcm", "share_of_atoms": 0.222, "formation_energy_eV_per_atom": -0.996, "structure_is_from": "the Materials Project"}, {"formula": "HoAl2", "space_group": "Fd-3m", "share_of_atoms": 0.167, "formation_energy_eV_per_atom": -0.586, "structure_is_from": "the Materials Project"}], "energy_above_that_mixture_meV_per_atom": -54}, "structure": {"cell": {"a": 7.147, "b": 4.422, "c": 7.732}, "sites": [["Ho", "4c", 0.0084, 0.25, 0.1977], ["Au", "4c", 0.2858, 0.25, 0.9052], ["Al", "4c", 0.1727, 0.25, 0.5782]], "relaxed_in": "r²SCAN", "before_relaxation": {"source": "a calculated one from the Materials Project", "space_group": "Pnma", "cell": {"a": 7.124, "b": 4.436, "c": 7.736}, "sites": [["Ho", "4c", 0.0079, 0.25, 0.1993], ["Au", "4c", 0.2859, 0.25, 0.9061], ["Al", "4c", 0.1753, 0.25, 0.5779]]}}, "notes_on_the_results": {"notes": ["Another structure of this formula, one built by analogy with a form of LuAuAl, in space group P-62m, is level with the crystal, and has nearly the same volume.", "The relaxed crystal is itself among the listed phases, one from the Materials Project, and the Materials Project or the COD lists a sample in its space group.", "No lower state came from starting with parallel or opposed spins."]}, "run_times": {"relaxation_and_ground_state": ["The learned potential PET-OMat, first guess at the structure, which DFT may not use (12 atoms): 10 s on 4 vCPUs (Intel Xeon).", "Our DFT code, r²SCAN single point, 7 runs (12 atoms): from 11 s (144 k-points, light settings) to 39 s (144 k-points, spin-polarised, light settings) on 4 vCPUs (AMD EPYC), summing to 2.8 min.", "Our DFT code, r²SCAN single point, 4 runs: from 14 s (12 atoms, 360 k-points) to 30 s (24 atoms, 72 k-points, spin-polarised, light settings) on 16 vCPUs (AMD EPYC), summing to 86 s.", "Our DFT code, r²SCAN relaxation, 2 runs (12 atoms, 5 steps): 15 s (360 k-points) and 16 s (160 k-points) on 16 vCPUs (AMD EPYC).", "Our DFT code, r²SCAN single point with band energies (12 atoms, 200 k-points, bands at 176 k-points): 15 s on 16 vCPUs (AMD EPYC)."]}}